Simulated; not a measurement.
{"material": "amorphous Zn₀.₆Sc₀.₄O₁.₂ on SiGe₃", "family": "amorphous insulators on silicon, germanium and other cubic channels", "design": {"channel": "SiGe3", "host": "Zn", "guest": "Sc", "share": 0.4, "nitrogen": 0}, "what": "one periodic stack of amorphous Zn₀.₆Sc₀.₄O₁.₂ and SiGe₃(001), with two interfaces", "formula": "Sc26Zn39Ge64O94Si24", "method": "A stack is periodic, with two abrupt interfaces on SiGe₃(001), and has no native oxide, interlayer, hydrogen or fixed charge. The insulator has just enough extra anions to take the electrons of the faces' cut bonds. The channel is an unstrained, ordered cell of eight atoms, and not a random alloy. The insulator was melted and quenched between the faces by the learned potential PET-MAD, with every mass set to 25 u, under restraints that keep the channel whole, its back bonds free of anions, the anions apart and the film unpolarised. Then r²SCAN relaxed it for up to about eight steps at one k-point, with the channel's inner planes held, and lined up the two sides by the potentials at their atoms. The insulator's edges are medians over 6 cells of the glass alone, which PET-MAD quenched and r²SCAN relaxed. They are from PBE0 with 1/ε∞ of exact exchange, in one snapshot of PET-MAD's zero-point and 300 K vibrations. The channel's edges are HSE06's at r²SCAN's lattice, with the valence edge raised as spin–orbit coupling raises r²SCAN's. The code is our DFT code, but for the channel's lattice and spin–orbit shift and the glass's ε∞, which are VASP's.", "check_against_measurements": {"summary": "This method failed its check, against internal photoemission from one group on 12 channels and photoemission from seven groups on silicon. Between channels, a change in the insulator's conduction edge over the channel's valence edge was 0.68 eV off (root mean square), where 0.5 was allowed and predicting no change gives 0.70. A change of insulator was 0.69 eV off for electrons, against 0.64, and 0.87 for holes, against 0.92. Without silica, both were about twice as far off as predicting no change. Against internal photoemission, the conduction edges of insulators other than silica lay 0.5 eV too low on silicon, on average, and 0.5 eV too high on germanium. Barriers for holes were 0.7 eV too high on average, and Al₂O₃'s and HfO₂'s on silicon 0.9 to 2.3 eV too high. Nine of the alloy channels weren't compared, SiGe among them. The channel's gap, which the barrier for electrons subtracts, is unchecked, as are the density, the permittivity and the bonds.", "properties": {}}, "caveats": ["The potential feels no long-range field, and it sets where the ions near the interface end up, and so the interface's dipole. Melting eight pairs again in r²SCAN moved their mean barriers by up to 0.7 eV, and the standard errors leave that out.", "A stack has a gap if r²SCAN gives it over 0.3 eV at its one k-point. The others are averaged in, and the mean is unsound if they are the majority.", "By our own rule, a cell is partly crystallised if its cations' strongest Bragg peak is over half a perfect crystal's. Glassy ones have 0.15 to 0.4 of it, and some lie between.", "The hybrid's gaps of these glasses can miss those of real films by about 2 eV either way. Silica's is 9.9 eV against a measured 8.9 (Afanas'ev and Stesmans, 2000)."], "this_stack": {"electron_barrier_ev": 1.388, "hole_barrier_ev": 2.174, "r2scan_gap_at_one_k_point_ev": 1.082}, "mean_of_all_stacks": {"electron_barrier_ev": 1.097, "hole_barrier_ev": 2.464, "percent_with_a_gap": 100.0}, "partly_crystallised": false, "strongest_bragg_peak_of_the_cations": 0.19, "mean_atom_of_the_channel_faces": {"bonds_to_insulator_anions": 2.062, "bonds_to_insulator_cations": 0.062, "bonds_along_the_face": 0.0, "share_with_under_four_bonds": 0.0}, "largest_force_left_ev_angstrom": 0.069, "quench_ps": 14.1, "structure_from_learned_potential": {"lattice_angstrom": [[11.229, 0.0, 0.0], [0.0, 11.229, 0.0], [0.0, 0.0, 33.326]], "sites_fractional": [["Ge", 0.0207, 0.0271, 0.42], ["Ge", 0.2264, 0.2449, 0.4209], ["Ge", 0.9682, 0.4771, 0.4226], ["Ge", 0.2659, 0.7928, 0.4272], ["Ge", 0.4995, 0.9974, 0.4315], ["Ge", 0.7627, 0.2687, 0.4127], ["Ge", 0.534, 0.5089, 0.4239], ["Ge", 0.7355, 0.728, 0.4185], ["Ge", 0.3786, 0.1281, 0.3826], ["Ge", 0.3691, 0.6242, 0.3879], ["Ge", 0.8778, 0.1248, 0.376], ["Ge", 0.8741, 0.6199, 0.3771], ["Si", 0.1158, 0.3785, 0.3788], ["Si", 0.1325, 0.8868, 0.379], ["Si", 0.6289, 0.3848, 0.3734], ["Si", 0.6243, 0.8812, 0.3814], ["Si", 0.2553, 0.0059, 0.3378], ["Si", 0.2486, 0.5015, 0.3407], ["Si", 0.7483, 0.9964, 0.338], ["Si", 0.7524, 0.5028, 0.3344], ["Ge", 0.0017, 0.2527, 0.3356], ["Ge", 0.0056, 0.7541, 0.3392], ["Ge", 0.4999, 0.2515, 0.3378], ["Ge", 0.4981, 0.7499, 0.3409], ["Ge", 0.1264, 0.1236, 0.2948], ["Ge", 0.3736, 0.3764, 0.2948], ["Ge", 0.1264, 0.6236, 0.2948], ["Ge", 0.3736, 0.8764, 0.2948], ["Ge", 0.6264, 0.1236, 0.2948], ["Ge", 0.8736, 0.3764, 0.2948], ["Ge", 0.6264, 0.6236, 0.2948], ["Ge", 0.8736, 0.8764, 0.2948], ["Ge", 0.0014, 0.9986, 0.2518], ["Ge", 0.2486, 0.2514, 0.2518], ["Ge", 0.0014, 0.4986, 0.2518], ["Ge", 0.2486, 0.7514, 0.2518], ["Ge", 0.5014, 0.9986, 0.2518], ["Ge", 0.7486, 0.2514, 0.2518], ["Ge", 0.5014, 0.4986, 0.2518], ["Ge", 0.7486, 0.7514, 0.2518], ["Ge", 0.3736, 0.1236, 0.2097], ["Ge", 0.3736, 0.6236, 0.2097], ["Ge", 0.8736, 0.1236, 0.2097], ["Ge", 0.8736, 0.6236, 0.2097], ["Si", 0.1264, 0.3764, 0.2096], ["Si", 0.1264, 0.8764, 0.2096], ["Si", 0.6264, 0.3764, 0.2096], ["Si", 0.6264, 0.8764, 0.2096], ["Si", 0.2486, 0.9986, 0.1685], ["Si", 0.2486, 0.4986, 0.1685], ["Si", 0.7486, 0.9986, 0.1685], ["Si", 0.7486, 0.4986, 0.1685], ["Ge", 0.0014, 0.2514, 0.1685], ["Ge", 0.0014, 0.7514, 0.1685], ["Ge", 0.5014, 0.2514, 0.1685], ["Ge", 0.5014, 0.7514, 0.1685], ["Ge", 0.1264, 0.1236, 0.1264], ["Ge", 0.3736, 0.3764, 0.1264], ["Ge", 0.1264, 0.6236, 0.1264], ["Ge", 0.3736, 0.8764, 0.1264], ["Ge", 0.6264, 0.1236, 0.1264], ["Ge", 0.8736, 0.3764, 0.1264], ["Ge", 0.6264, 0.6236, 0.1264], ["Ge", 0.8736, 0.8764, 0.1264], ["Ge", 0.9956, 0.0033, 0.084], ["Ge", 0.2522, 0.2478, 0.0826], ["Ge", 0.9971, 0.5025, 0.0829], ["Ge", 0.2486, 0.7516, 0.0832], ["Ge", 0.5058, 0.9967, 0.0789], ["Ge", 0.7463, 0.2534, 0.0817], ["Ge", 0.5035, 0.4998, 0.0826], ["Ge", 0.7439, 0.7571, 0.0808], ["Ge", 0.3822, 0.1277, 0.037], ["Ge", 0.3639, 0.6171, 0.0415], ["Ge", 0.8589, 0.1147, 0.0399], ["Ge", 0.8774, 0.6345, 0.0404], ["Si", 0.1175, 0.3701, 0.044], ["Si", 0.1256, 0.8831, 0.0447], ["Si", 0.641, 0.391, 0.0387], ["Si", 0.6246, 0.8741, 0.0314], ["Si", 0.2303, 0.0131, 0.0033], ["Si", 0.2463, 0.4767, 0.0036], ["Si", 0.7722, 0.9814, 0.9902], ["Si", 0.7515, 0.5344, 0.9946], ["Ge", 0.0066, 0.2289, 0.0022], ["Ge", 0.991, 0.7813, 0.9996], ["Ge", 0.4874, 0.2965, 0.9982], ["Ge", 0.5042, 0.7104, 0.994], ["O", 0.3033, 0.0157, 0.7186], ["Sc", 0.5254, 0.16, 0.8214], ["O", 0.4538, 0.7428, 0.8439], ["Zn", 0.2632, 0.9365, 0.5858], ["Sc", 0.7855, 0.5825, 0.8907], ["O", 0.332, 0.9234, 0.5314], ["O", 0.8875, 0.8755, 0.6124], ["Zn", 0.5766, 1.0, 0.7245], ["Sc", 0.3065, 0.6752, 0.8143], ["O", 0.6909, 0.2202, 0.8139], ["Sc", 0.7997, 0.0847, 0.807], ["O", 0.9327, 0.231, 0.8513], ["Zn", 0.1591, 0.55, 0.5746], ["Sc", 0.7825, 0.9315, 0.49], ["Sc", 0.5557, 0.7304, 0.8914], ["O", 0.4425, 0.6737, 0.9449], ["Zn", 0.3112, 0.135, 0.763], ["O", 0.356, 0.39, 0.9907], ["O", 0.1048, 0.0459, 0.8176], ["O", 0.1915, 0.7862, 0.4741], ["Zn", 0.9087, 0.4587, 0.7406], ["Sc", 0.6268, 0.6854, 0.5517], ["O", 0.5183, 0.341, 0.6456], ["Zn", 0.0725, 0.9251, 0.5047], ["O", 0.5238, 0.1228, 0.889], ["O", 0.3794, 0.6688, 0.7586], ["O", 0.118, 0.6743, 0.8063], ["Zn", 0.9822, 0.0144, 0.633], ["Sc", 0.8967, 0.954, 0.7369], ["O", 0.2737, 0.8484, 0.7965], ["Zn", 0.654, 0.3743, 0.8377], ["Sc", 0.4899, 0.7946, 0.6389], ["O", 0.5213, 0.1312, 0.689], ["O", 0.3934, 0.8795, 0.4445], ["O", 0.2708, 0.9457, 0.9626], ["O", 0.4293, 0.1076, 0.474], ["O", 0.9751, 0.3588, 0.685], ["Zn", 0.0248, 0.1677, 0.55], ["Zn", 0.9304, 0.4022, 0.8431], ["Zn", 0.0671, 0.6551, 0.8606], ["Zn", 0.5058, 0.4887, 0.932], ["O", 0.8285, 0.7662, 0.4599], ["O", 0.4734, 0.7222, 0.5251], ["Zn", 0.2764, 0.3978, 0.856], ["O", 0.5012, 0.866, 0.6927], ["Zn", 0.6445, 0.8645, 0.7877], ["O", 0.3574, 0.0891, 0.8199], ["O", 0.9168, 0.1426, 0.7652], ["Zn", 0.6199, 0.4139, 0.608], ["O", 0.8023, 0.0367, 0.537], ["Zn", 0.2869, 0.5975, 0.924], ["Zn", 0.7947, 0.6936, 0.7286], ["Sc", 0.0643, 0.7391, 0.704], ["O", 0.609, 0.981, 0.8327], ["Zn", 0.1773, 0.4679, 0.4817], ["O", 0.7239, 0.9967, 0.7529], ["Sc", 0.5511, 0.237, 0.4831], ["O", 0.3069, 0.1726, 0.9143], ["Zn", 0.35, 0.5513, 0.7218], ["Zn", 0.4164, 0.387, 0.7876], ["O", 0.7663, 0.5253, 0.7248], ["O", 0.0764, 0.6496, 0.6448], ["O", 0.021, 0.5377, 0.4693], ["O", 0.8933, 0.9034, 0.7981], ["O", 0.5569, 0.5099, 0.5643], ["Sc", 0.9301, 0.1318, 0.8991], ["O", 0.9408, 0.1619, 0.6031], ["O", 0.7504, 0.805, 0.5327], ["O", 0.6341, 0.6224, 0.4411], ["O", 0.0506, 0.5743, 0.7281], ["O", 0.2838, 0.4868, 0.8052], ["O", 0.8585, 0.3707, 0.4392], ["O", 0.8913, 0.8021, 0.7037], ["Zn", 0.1558, 0.1851, 0.9366], ["Sc", 0.2181, 0.1013, 0.8586], ["O", 0.2556, 0.3282, 0.4645], ["Zn", 0.6144, 0.5637, 0.7524], ["Zn", 0.6413, 0.448, 0.5145], ["O", 0.4555, 0.2307, 0.7651], ["O", 0.2396, 0.7739, 0.6934], ["Sc", 0.2894, 0.7378, 0.525], ["O", 0.7433, 0.0495, 0.9491], ["Sc", 0.88, 0.4453, 0.5574], ["O", 0.9183, 0.2912, 0.5354], ["O", 0.9751, 0.5356, 0.8858], ["O", 0.2199, 0.7002, 0.8861], ["O", 0.7773, 0.4785, 0.8423], ["Zn", 0.9113, 0.2921, 0.6383], ["O", 0.135, 0.1221, 0.9932], ["Zn", 0.3905, 0.4977, 0.5553], ["O", 0.5407, 0.3228, 0.9487], ["Zn", 0.5805, 0.1731, 0.6379], ["O", 0.0047, 0.7992, 0.534], ["O", 0.9953, 0.2506, 0.9488], ["O", 0.0493, 0.7409, 0.952], ["O", 0.8796, 0.8863, 0.9832], ["O", 0.0851, 0.048, 0.9046], ["Sc", 0.6556, 0.0063, 0.8936], ["O", 0.9521, 0.9794, 0.465], ["O", 0.2175, 0.7254, 0.5799], ["O", 0.627, 0.6049, 0.9855], ["O", 0.4837, 0.9273, 0.7696], ["Sc", 0.0831, 0.8727, 0.8041], ["O", 0.2674, 0.5568, 0.5187], ["O", 0.9845, 0.0596, 0.6893], ["O", 0.4135, 0.6347, 0.6392], ["O", 0.6804, 0.0918, 0.6039], ["O", 0.1744, 0.5284, 0.9649], ["Zn", 0.374, 0.4567, 0.6409], ["O", 0.6752, 0.711, 0.7688], ["Zn", 0.1371, 0.028, 0.7165], ["O", 0.6267, 0.7871, 0.6003], ["O", 0.6751, 0.1862, 0.4467], ["O", 0.1183, 0.9246, 0.6132], ["Sc", 0.3981, 0.0102, 0.9215], ["O", 0.8329, 0.5263, 0.954], ["O", 0.9982, 0.3979, 0.7869], ["Sc", 0.7469, 0.9215, 0.5847], ["Sc", 0.7739, 0.1925, 0.5638], ["Sc", 0.3561, 0.8369, 0.7367], ["Sc", 0.908, 0.6765, 0.5086], ["Zn", 0.5051, 0.2939, 0.7116], ["Sc", 0.0557, 0.2144, 0.7997], ["Zn", 0.2506, 0.6932, 0.6421], ["Zn", 0.4838, 0.8851, 0.5065], ["Zn", 0.4422, 0.2789, 0.9013], ["Zn", 0.2841, 0.0705, 0.5006], ["O", 0.9962, 0.5755, 0.5603], ["O", 0.4876, 0.3344, 0.8423], ["Zn", 0.0143, 0.5644, 0.9423], ["O", 0.2765, 0.4421, 0.5929], ["O", 0.0267, 0.828, 0.8656], ["O", 0.1395, 0.1195, 0.4399], ["O", 0.64, 0.2789, 0.5322], ["O", 0.1391, 0.0674, 0.5291], ["O", 0.1514, 0.1934, 0.7472], ["Zn", 0.9967, 0.2168, 0.7175], ["O", 0.3986, 0.9403, 0.6202], ["O", 0.7853, 0.3681, 0.6029], ["Zn", 0.0996, 0.4897, 0.6784], ["O", 0.5369, 0.8949, 0.9177], ["O", 0.4968, 0.4517, 0.738], ["Zn", 0.1209, 0.5197, 0.7798], ["O", 0.6144, 0.561, 0.8978], ["O", 0.1789, 0.2701, 0.8429], ["O", 0.5331, 0.4173, 0.4689], ["O", 0.2662, 0.4581, 0.6861], ["Zn", 0.3934, 0.0129, 0.6709], ["Sc", 0.4157, 0.9159, 0.8259], ["Zn", 0.8576, 0.8542, 0.8537], ["O", 0.7402, 0.7547, 0.8793], ["Sc", 0.1476, 0.858, 0.9085], ["O", 0.3536, 0.4498, 0.9028], ["O", 0.822, 0.0237, 0.8691], ["O", 0.7693, 0.5572, 0.527], ["Sc", 0.0334, 0.7759, 0.5964], ["O", 0.2983, 0.9396, 0.8803], ["O", 0.6054, 0.9525, 0.4734], ["O", 0.0728, 0.8863, 0.7435]]}, "structure_after_r2scan": {"lattice_angstrom": [[11.229, 0.0, 0.0], [0.0, 11.229, 0.0], [0.0, 0.0, 33.326]], "sites_fractional": [["Ge", 0.0185, 0.0254, 0.4187], ["Ge", 0.228, 0.2367, 0.4193], ["Ge", 0.9713, 0.4687, 0.4191], ["Ge", 0.2618, 0.7898, 0.426], ["Ge", 0.4939, 0.989, 0.4325], ["Ge", 0.7603, 0.2695, 0.4127], ["Ge", 0.5322, 0.5081, 0.4239], ["Ge", 0.7358, 0.7237, 0.4203], ["Ge", 0.3804, 0.1225, 0.3826], ["Ge", 0.3665, 0.6211, 0.3882], ["Ge", 0.8736, 0.1238, 0.3763], ["Ge", 0.8736, 0.619, 0.3775], ["Si", 0.1192, 0.3708, 0.3774], ["Si", 0.1308, 0.886, 0.3784], ["Si", 0.628, 0.3852, 0.3737], ["Si", 0.6244, 0.8781, 0.383], ["Si", 0.2549, 0.0047, 0.3372], ["Si", 0.248, 0.4997, 0.3398], ["Si", 0.746, 0.9939, 0.338], ["Si", 0.7519, 0.5025, 0.3341], ["Ge", 0.9989, 0.2495, 0.335], ["Ge", 0.0047, 0.7529, 0.3384], ["Ge", 0.4996, 0.2506, 0.3376], ["Ge", 0.4986, 0.7484, 0.3411], ["Ge", 0.1264, 0.1236, 0.2948], ["Ge", 0.3736, 0.3764, 0.2948], ["Ge", 0.1264, 0.6236, 0.2948], ["Ge", 0.3736, 0.8764, 0.2948], ["Ge", 0.6264, 0.1236, 0.2948], ["Ge", 0.8736, 0.3764, 0.2948], ["Ge", 0.6264, 0.6236, 0.2948], ["Ge", 0.8736, 0.8764, 0.2948], ["Ge", 0.0014, 0.9986, 0.2518], ["Ge", 0.2486, 0.2514, 0.2518], ["Ge", 0.0014, 0.4986, 0.2518], ["Ge", 0.2486, 0.7514, 0.2518], ["Ge", 0.5014, 0.9986, 0.2518], ["Ge", 0.7486, 0.2514, 0.2518], ["Ge", 0.5014, 0.4986, 0.2518], ["Ge", 0.7486, 0.7514, 0.2518], ["Ge", 0.3736, 0.1236, 0.2097], ["Ge", 0.3736, 0.6236, 0.2097], ["Ge", 0.8736, 0.1236, 0.2097], ["Ge", 0.8736, 0.6236, 0.2097], ["Si", 0.1264, 0.3764, 0.2096], ["Si", 0.1264, 0.8764, 0.2096], ["Si", 0.6264, 0.3764, 0.2096], ["Si", 0.6264, 0.8764, 0.2096], ["Si", 0.2486, 0.9986, 0.1685], ["Si", 0.2486, 0.4986, 0.1685], ["Si", 0.7486, 0.9986, 0.1685], ["Si", 0.7486, 0.4986, 0.1685], ["Ge", 0.0014, 0.2514, 0.1685], ["Ge", 0.0014, 0.7514, 0.1685], ["Ge", 0.5014, 0.2514, 0.1685], ["Ge", 0.5014, 0.7514, 0.1685], ["Ge", 0.1264, 0.1236, 0.1264], ["Ge", 0.3736, 0.3764, 0.1264], ["Ge", 0.1264, 0.6236, 0.1264], ["Ge", 0.3736, 0.8764, 0.1264], ["Ge", 0.6264, 0.1236, 0.1264], ["Ge", 0.8736, 0.3764, 0.1264], ["Ge", 0.6264, 0.6236, 0.1264], ["Ge", 0.8736, 0.8764, 0.1264], ["Ge", 0.9957, 0.0021, 0.0842], ["Ge", 0.2528, 0.2458, 0.0832], ["Ge", 0.9997, 0.4992, 0.0836], ["Ge", 0.2494, 0.7505, 0.0841], ["Ge", 0.5067, 0.9957, 0.0795], ["Ge", 0.7469, 0.2523, 0.0818], ["Ge", 0.5034, 0.4995, 0.0826], ["Ge", 0.7448, 0.7558, 0.0808], ["Ge", 0.3808, 0.1241, 0.0377], ["Ge", 0.361, 0.6151, 0.0417], ["Ge", 0.859, 0.1126, 0.0395], ["Ge", 0.8797, 0.6301, 0.0414], ["Si", 0.1174, 0.3648, 0.0441], ["Si", 0.1255, 0.8791, 0.0455], ["Si", 0.6393, 0.3884, 0.0385], ["Si", 0.6232, 0.8723, 0.0311], ["Si", 0.2313, 0.0072, 0.0046], ["Si", 0.2464, 0.4718, 0.0044], ["Si", 0.7743, 0.9764, 0.9905], ["Si", 0.7509, 0.5324, 0.9963], ["Ge", 0.0097, 0.221, 0.0021], ["Ge", 0.9922, 0.776, 0.0008], ["Ge", 0.4853, 0.2907, 0.9997], ["Ge", 0.5026, 0.7046, 0.994], ["O", 0.3012, 0.9954, 0.718], ["Sc", 0.5211, 0.1382, 0.822], ["O", 0.4482, 0.7218, 0.8448], ["Zn", 0.2687, 0.9158, 0.5859], ["Sc", 0.7826, 0.5629, 0.892], ["O", 0.3505, 0.9129, 0.5329], ["O", 0.8877, 0.8607, 0.6104], ["Zn", 0.5755, 0.9826, 0.7251], ["Sc", 0.3047, 0.6533, 0.8138], ["O", 0.6866, 0.1965, 0.8151], ["Sc", 0.8039, 0.0679, 0.8079], ["O", 0.9281, 0.2067, 0.8505], ["Zn", 0.1723, 0.5364, 0.5687], ["Sc", 0.781, 0.9254, 0.4901], ["Sc", 0.5542, 0.7129, 0.8919], ["O", 0.4412, 0.6571, 0.9459], ["Zn", 0.3098, 0.1128, 0.7626], ["O", 0.3597, 0.3908, 0.9909], ["O", 0.1025, 0.0261, 0.8173], ["O", 0.1862, 0.7823, 0.4737], ["Zn", 0.9075, 0.4401, 0.7404], ["Sc", 0.6315, 0.6732, 0.5541], ["O", 0.5164, 0.3252, 0.6429], ["Zn", 0.0674, 0.9041, 0.5007], ["O", 0.5205, 0.1038, 0.8895], ["O", 0.3795, 0.647, 0.7579], ["O", 0.1158, 0.654, 0.806], ["Zn", 0.9835, 0.9983, 0.6315], ["Sc", 0.893, 0.9348, 0.7366], ["O", 0.2709, 0.8261, 0.796], ["Zn", 0.6488, 0.3513, 0.8382], ["Sc", 0.4942, 0.7749, 0.6402], ["O", 0.5234, 0.1142, 0.6881], ["O", 0.389, 0.8707, 0.4446], ["O", 0.2733, 0.9364, 0.9647], ["O", 0.424, 0.102, 0.4731], ["O", 0.9737, 0.3398, 0.6844], ["Zn", 0.0127, 0.1369, 0.5459], ["Zn", 0.9258, 0.3792, 0.8433], ["Zn", 0.063, 0.6343, 0.86], ["Zn", 0.4985, 0.4704, 0.9322], ["O", 0.8224, 0.7538, 0.4645], ["O", 0.4748, 0.7034, 0.5283], ["Zn", 0.2759, 0.3774, 0.8557], ["O", 0.5008, 0.8474, 0.6938], ["Zn", 0.6397, 0.8453, 0.7879], ["O", 0.3532, 0.0682, 0.8199], ["O", 0.9163, 0.1238, 0.7647], ["Zn", 0.6213, 0.3951, 0.6056], ["O", 0.8195, 0.028, 0.5374], ["Zn", 0.2855, 0.5823, 0.9235], ["Zn", 0.7915, 0.6724, 0.7296], ["Sc", 0.0605, 0.7203, 0.7028], ["O", 0.5993, 0.9555, 0.8346], ["Zn", 0.1888, 0.46, 0.4771], ["O", 0.7214, 0.9774, 0.7544], ["Sc", 0.5417, 0.2361, 0.4824], ["O", 0.3032, 0.1539, 0.9144], ["Zn", 0.3477, 0.5364, 0.7182], ["Zn", 0.4126, 0.3672, 0.7864], ["O", 0.762, 0.5043, 0.7264], ["O", 0.0728, 0.6373, 0.6432], ["O", 0.0319, 0.5299, 0.4651], ["O", 0.8921, 0.8853, 0.7977], ["O", 0.5677, 0.4979, 0.5632], ["Sc", 0.9226, 0.1118, 0.9003], ["O", 0.9391, 0.1451, 0.6021], ["O", 0.6947, 0.829, 0.5328], ["O", 0.6305, 0.621, 0.4418], ["O", 0.049, 0.5545, 0.7274], ["O", 0.2812, 0.4658, 0.8047], ["O", 0.86, 0.3697, 0.4388], ["O", 0.8865, 0.7813, 0.7044], ["Zn", 0.1507, 0.1688, 0.9353], ["Sc", 0.2144, 0.0812, 0.8588], ["O", 0.2679, 0.3211, 0.4619], ["Zn", 0.6068, 0.5453, 0.7515], ["Zn", 0.6516, 0.4414, 0.5123], ["O", 0.4532, 0.2099, 0.7652], ["O", 0.2377, 0.7511, 0.6935], ["Sc", 0.2967, 0.734, 0.5224], ["O", 0.7517, 0.0405, 0.9479], ["Sc", 0.8858, 0.4312, 0.5571], ["O", 0.9188, 0.2769, 0.535], ["O", 0.9714, 0.5181, 0.8872], ["O", 0.2147, 0.6827, 0.886], ["O", 0.7729, 0.4529, 0.8452], ["Zn", 0.9115, 0.2731, 0.6375], ["O", 0.136, 0.1144, 0.9931], ["Zn", 0.4038, 0.5007, 0.5489], ["O", 0.5363, 0.3055, 0.9494], ["Zn", 0.5742, 0.1599, 0.636], ["O", 0.9855, 0.7859, 0.5319], ["O", 0.9927, 0.2363, 0.9488], ["O", 0.0468, 0.7325, 0.9529], ["O", 0.8801, 0.8796, 0.9847], ["O", 0.0788, 0.0295, 0.905], ["Sc", 0.6529, 0.9874, 0.8938], ["O", 0.9484, 0.9686, 0.4623], ["O", 0.2175, 0.7152, 0.5764], ["O", 0.6346, 0.6134, 0.9867], ["O", 0.4797, 0.9099, 0.77], ["Sc", 0.0807, 0.8527, 0.8035], ["O", 0.275, 0.5537, 0.5135], ["O", 0.9828, 0.0401, 0.6885], ["O", 0.411, 0.6194, 0.6392], ["O", 0.6746, 0.0804, 0.6017], ["O", 0.1728, 0.5211, 0.9658], ["Zn", 0.3741, 0.4398, 0.6368], ["O", 0.6697, 0.691, 0.7691], ["Zn", 0.1351, 0.008, 0.7158], ["O", 0.6377, 0.7647, 0.6049], ["O", 0.6694, 0.1924, 0.447], ["O", 0.1201, 0.9084, 0.6118], ["Sc", 0.3961, 0.992, 0.9221], ["O", 0.8316, 0.5171, 0.9557], ["O", 0.9958, 0.379, 0.7873], ["Sc", 0.7419, 0.9136, 0.5858], ["Sc", 0.7732, 0.1826, 0.5623], ["Sc", 0.3539, 0.8167, 0.7368], ["Sc", 0.9297, 0.6473, 0.5029], ["Zn", 0.5033, 0.273, 0.7118], ["Sc", 0.0554, 0.196, 0.7993], ["Zn", 0.2473, 0.6743, 0.641], ["Zn", 0.5131, 0.8725, 0.5137], ["Zn", 0.4386, 0.2595, 0.9017], ["Zn", 0.2875, 0.0497, 0.5016], ["O", 0.009, 0.5555, 0.5555], ["O", 0.4817, 0.314, 0.8423], ["Zn", 0.0118, 0.5554, 0.9431], ["O", 0.2929, 0.4319, 0.5859], ["O", 0.0234, 0.8088, 0.8648], ["O", 0.1329, 0.1202, 0.4393], ["O", 0.6405, 0.2722, 0.5308], ["O", 0.137, 0.0421, 0.5268], ["O", 0.1504, 0.1734, 0.7469], ["Zn", 0.9958, 0.1972, 0.7168], ["O", 0.4037, 0.9203, 0.6206], ["O", 0.7884, 0.3531, 0.6021], ["Zn", 0.0961, 0.4714, 0.6773], ["O", 0.537, 0.8769, 0.9197], ["O", 0.4911, 0.4316, 0.7362], ["Zn", 0.1192, 0.4998, 0.7794], ["O", 0.6113, 0.544, 0.9], ["O", 0.1755, 0.2505, 0.8433], ["O", 0.532, 0.4178, 0.4694], ["O", 0.2637, 0.4444, 0.6818], ["Zn", 0.3956, 0.9929, 0.6712], ["Sc", 0.4108, 0.8944, 0.8265], ["Zn", 0.8541, 0.8333, 0.8531], ["O", 0.7378, 0.735, 0.8798], ["Sc", 0.142, 0.8398, 0.9079], ["O", 0.3485, 0.4317, 0.9032], ["O", 0.819, 0.0026, 0.8688], ["O", 0.7806, 0.5515, 0.5265], ["Sc", 0.0323, 0.7626, 0.5937], ["O", 0.2951, 0.9211, 0.8809], ["O", 0.6046, 0.9523, 0.472], ["O", 0.0698, 0.8669, 0.7428]]}, "definitions": "The barrier for holes is the channel's valence edge less the insulator's, and that for electrons is the insulator's conduction edge less the channel's. By our own rule, the glass's valence edge passes over one filled level for every 20 anions, which in oxides usually puts it 0.2 to 0.7 eV under the highest, and with nitrogen can put it further. Its conduction edge passes over up to as many empty levels that are spread over fewer than ten atoms.", "run_times": ["r²SCAN and HSE06 on the channel's crystal in our DFT code (8 atoms): 227 s on 16 vCPUs (AMD EPYC).", "melt, quench and vibrations of the glass with PET-MAD, 6 runs (121 atoms): 1,532 to 2,779 s each on 4 vCPUs (AMD EPYC, Intel Xeon).", "r²SCAN relaxation of the glass in our DFT code, 6 runs (121 atoms): 198 to 556 s each on 16 vCPUs (AMD EPYC, Intel Xeon).", "levels of the glass in our DFT code, once with HSE06 and twice with dielectric-dependent PBE0, 6 runs (121 atoms): 420 to 1,261 s each on 16 vCPUs (AMD EPYC, Intel Xeon).", "melt and quench of the insulator on the channel with PET-MAD, 10 runs (247 atoms): 689 to 1,807 s each on 16 vCPUs (AMD EPYC, Intel Xeon).", "r²SCAN relaxation of the stack in our DFT code, 10 runs (247 atoms): 240 to 1,325 s each on 16 vCPUs (AMD EPYC, Intel Xeon)."]}